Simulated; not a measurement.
{"material": "amorphous HfO₂", "defect": "Re in place of Hf", "method": "These results are calculated by density functional theory, in the hybrid HSE06 unless a key names another functional. The film is modelled by 6 periodic cells, with no surface, which were chosen from 12 for a low energy and a wide gap. First the learned potential PET-MAD-S 1.6 quenched them from the melt at about 70 K/ps, with springs to keep hot anions from pairing. r²SCAN then aged each by keeping whichever of over 100 local disturbances lowered it, and r²SCAN+rVV10 relaxed it to zero stress. Plain r²SCAN then relaxed its atoms once more. Each site is a random Hf atom of a cell. The film only relaxes about the defect, and isn't melted or annealed with it, so an impurity that was there during growth may be bonded otherwise. Our plane-wave PAW DFT code relaxed each charge at fixed volume and spin, first in r²SCAN (500 eV) from distorted starts and from the neighbouring charges' structures, and then in HSE06 (450 eV) from the best of those, at Γ. Spin–orbit coupling and zero-point motion are left out. Charged cells have Kumagai and Oba's correction, and vertical levels that of Gake et al., both in our own code, with the film's dielectric constants from perturbation theory in r²SCAN, at Γ in one to three of its cells.", "known_error": "In our tests, mostly on vacancies, H and main-group guests in oxides and nitrides, a site's thermodynamic level in HSE06 moved by 0.05 eV in VASP at the same structures (root mean square), by 0.2 in a cell four times as large, and by 0.2 with 60% more starts, which moved a mean of six sites by 0.1. Most hardly moved, and a few by 1 eV or more. Those starts moved HSE06's vertical levels by 0.4 eV, and formation energies in both HSE06 and r²SCAN by 0.2, apart from two sites in Si₃N₄. Where we compared them, HSE06's gaps of such cells lay from about 1.5 eV under measured ones (SiO₂ and AlN) to about 1 over (Nb₂O₅), so whether a level near an edge is in a real film's gap isn't settled.", "check_against_measurements": "In HSE06, eleven vertical levels in amorphous oxides were 0.9 eV from measured absorption, photoemission and detrapping energies (root mean square), which misses our bar of 0.6, though an absorption also has the attraction that these leave out. The error in a change was 1.2 eV, against 2.1 for predicting none. HSE06's thermodynamic levels in two silicate glasses failed against redox potentials in melts: under 80% of pairs were in order, and changes were worse than predicting none. A melt compensates each charge and these cells don't, and the errors follow the defect's charge, by about 1 eV for each unit.", "definitions": "A level is the Fermi level at which two relaxed charges are equal in energy, whatever barrier lies between them. A vertical level keeps the atoms of its first charge, and has no attraction between electron and hole. Each method's edges are its own highest filled and lowest empty levels of the same cell with nothing added. They can be tail states, and they and the film's own traps can lie on the miscoordinated atoms that a fast quench leaves. U is the level at which a charge gains an electron less that at which it loses one. It is given only at sites where every carrier is on or beside the defect, and the spin on the Re changes in both steps with no bond between anions made or broken, so its mean needn't be the difference of the mean levels. A carrier counts as spread if under about half of it lies in a sphere of 15 atoms' volume. So small a cell can't hold a shallow, hydrogen-like state. A state with no unpaired electron is spin-restricted. Each method has its own state of each charge, which is the lowest that it found, except that one with a spread carrier has to be 0.7 eV lower to count, and one with a carrier trapped elsewhere 0.5 eV. Charges that weren't tried can be lower, as the film itself can trap further carriers. A bond is any contact within 0.45 Å of the covalent radii's sum that no third atom bridges at over 80°. Formation energies have the Fermi level at the method's own valence edge, and exchange atoms with hcp Re and hcp Hf. They leave out what the glass itself gained, where undoing the defect shows a gain. If the Re held all the change, its formal valence would be the charge plus 4. An atom's spin or share is that in its Voronoi cell.", "charges_tried": ["+3", "+2", "+1", "0", "−1"], "site": "3 of 6", "place_angstrom": [8.8, 1.16, 4.87], "bonds_of_the_Hf_that_was_there_in_r2scan": "O at 2.13, O at 2.14, O at 2.14, O at 2.14, O at 2.14, O at 2.20, O at 2.34, O at 2.44 Å", "the_host_cells_atoms_by_number_of_bonds_in_r2scan": {"Hf": {"5": 1, "6": 13, "7": 21, "8": 1}, "O": {"2": 1, "3": 49, "4": 21, "5": 1}}, "structure_before_relaxing_made_from_the_r2scan_host": {"lattice_angstrom": [[10.938, -0.028, -0.03], [-0.025, 11.198, -0.152], [-0.032, -0.155, 10.97]], "positions_angstrom": {"Hf1": [6.68, 6.66, 3.52], "Hf2": [5.98, 1.16, 1.39], "Hf3": [10.53, 9.28, 6.73], "Hf4": [8.79, 0.35, 9.76], "Hf5": [5.12, 8.15, 1.07], "Hf6": [5.06, 5.29, 9.14], "Hf7": [2.03, 9.23, 1.51], "Hf8": [10.78, 1.2, 7.3], "Hf9": [0.88, 11.02, 4.26], "Hf10": [2.1, 4.07, 8.31], "Hf11": [7.64, 8.37, 9.2], "Hf12": [6.44, 10.15, 6.79], "Hf13": [2.28, 2.23, 1.56], "Hf14": [10.41, 8.07, 0.11], "Hf15": [1.04, 5.84, 5.53], "Hf16": [5.57, 2.1, 8.78], "Hf17": [10.15, 6.3, 8.27], "Hf18": [4.31, 5.18, 5.21], "Hf19": [4.87, 4.41, 1.29], "Hf20": [6.79, 6.37, 6.71], "Hf21": [10.22, 4.42, 2.96], "Hf22": [9.7, 7.99, 3.35], "Hf23": [2.2, 5.89, 10.92], "Hf24": [1.15, -0.02, 10.28], "Hf25": [4.48, 10.11, 9.85], "Hf26": [7.17, 3.62, 3.73], "Hf27": [3.73, 8.35, 4.34], "Hf28": [1.99, 2.65, 5.27], "Hf29": [8.14, 5.59, 0.51], "Hf30": [3.17, 10.43, 6.83], "Hf31": [6.45, 10.24, 3.34], "Hf32": [9.12, 10.87, 1.59], "Hf33": [5.0, 1.33, 5.14], "Hf34": [8.44, 3.49, 8.12], "Hf35": [10.64, 3.07, 10.77], "O36": [4.13, 3.11, 4.81], "O37": [10.12, 0.3, 3.44], "O38": [2.72, 10.81, 8.86], "O39": [5.93, 8.7, 10.24], "O40": [3.45, 8.84, 10.97], "O41": [2.77, 8.72, 6.07], "O42": [6.44, 3.84, 8.11], "O43": [6.55, 6.6, 8.76], "O44": [6.88, 2.2, 5.1], "O45": [9.47, 10.98, 6.2], "O46": [2.85, 4.48, 1.15], "O47": [9.28, 4.02, 1.08], "O48": [10.67, 6.25, 3.95], "O49": [9.57, 6.83, 1.56], "O50": [7.49, 10.39, 8.51], "O51": [5.23, 0.78, 10.31], "O52": [7.72, 0.53, 11.42], "O53": [2.3, 9.81, 3.5], "O54": [0.19, 7.32, 6.65], "O55": [2.79, 6.46, 4.64], "O56": [10.61, 10.83, 8.56], "O57": [3.47, 7.97, 2.3], "O58": [5.57, 10.28, 1.34], "O59": [8.95, 9.64, -0.3], "O60": [5.37, 0.91, 7.2], "O61": [8.14, 7.46, 4.57], "O62": [7.1, 8.33, 7.02], "O63": [10.7, 9.17, 4.68], "O64": [1.09, 4.36, 10.06], "O65": [9.1, 3.02, 3.86], "O66": [0.47, 6.8, 9.77], "O67": [8.19, 9.33, 2.62], "O68": [4.89, 10.07, 5.2], "O69": [5.29, 7.09, 5.11], "O70": [1.27, 7.32, 1.15], "O71": [0.41, 4.92, 7.39], "O72": [1.51, 1.97, 10.61], "O73": [8.54, 5.43, 7.22], "O74": [4.37, 6.29, 0.14], "O75": [7.69, 0.67, 2.88], "O76": [10.01, 2.09, 9.04], "O77": [4.01, 3.38, 8.98], "O78": [9.32, 4.5, 9.63], "O79": [0.77, 4.07, 4.46], "O80": [5.13, 5.16, 3.13], "O81": [9.46, 8.28, 8.15], "O82": [4.26, 2.41, 1.27], "O83": [7.54, 1.86, 9.11], "O84": [6.68, 6.8, 1.4], "O85": [0.9, 9.48, -0.3], "O86": [7.26, 10.9, 5.1], "O87": [6.61, 5.03, 5.09], "O88": [9.15, 2.34, 6.62], "O89": [2.61, 4.49, 6.27], "O90": [5.66, 8.41, 3.12], "O91": [1.95, 1.58, 3.46], "O92": [3.05, 0.81, 5.67], "O93": [2.23, 11.33, 0.97], "O94": [5.2, 0.71, 3.31], "O95": [0.23, 1.56, 5.35], "O96": [3.02, 5.78, 8.99], "O97": [1.09, 10.68, 6.47], "O98": [4.92, 5.58, 7.08], "O99": [10.31, 0.84, 0.31], "O100": [0.56, 3.38, 1.78], "O101": [10.72, 9.29, 1.93], "O102": [6.3, 4.62, -0.23], "O103": [8.11, 5.24, 2.87], "O104": [4.79, 9.66, 7.92], "O105": [6.48, 3.09, 1.97], "O106": [8.74, 6.89, 10.13], "O107": [1.59, 2.31, 7.4], "Re108": [8.8, 1.16, 4.87]}}, "gap_in_hse06_ev": 5.76, "gap_in_r2scan_ev": 4.62, "levels": [{"charges": "+3/+2", "above_valence_edge_in_hse06_ev": 1.23, "below_conduction_edge_in_hse06_ev": 4.53, "above_valence_edge_in_r2scan_ev": 0.72}, {"charges": "+2/+1", "above_valence_edge_in_hse06_ev": 1.7, "below_conduction_edge_in_hse06_ev": 4.05, "above_valence_edge_in_r2scan_ev": 1.13}, {"charges": "+1/0", "above_valence_edge_in_hse06_ev": 2.78, "below_conduction_edge_in_hse06_ev": 2.98, "above_valence_edge_in_r2scan_ev": 2.15}, {"charges": "0/−1", "above_valence_edge_in_hse06_ev": 3.5, "below_conduction_edge_in_hse06_ev": 2.26, "above_valence_edge_in_r2scan_ev": 2.64}], "vertical_levels": [{"from_charge": "+3", "to_charge": "+2", "above_valence_edge_in_hse06_ev": 2.12, "below_conduction_edge_in_hse06_ev": 3.63}, {"from_charge": "+2", "to_charge": "+3", "above_valence_edge_in_hse06_ev": 0.35, "below_conduction_edge_in_hse06_ev": 5.41}, {"from_charge": "+2", "to_charge": "+1", "above_valence_edge_in_hse06_ev": 3.06, "below_conduction_edge_in_hse06_ev": 2.7}, {"from_charge": "+1", "to_charge": "+2", "above_valence_edge_in_hse06_ev": 0.8, "below_conduction_edge_in_hse06_ev": 4.96}, {"from_charge": "+1", "to_charge": "0", "above_valence_edge_in_hse06_ev": 4.21, "below_conduction_edge_in_hse06_ev": 1.55}, {"from_charge": "0", "to_charge": "+1", "above_valence_edge_in_hse06_ev": 1.19, "below_conduction_edge_in_hse06_ev": 4.57}, {"from_charge": "0", "to_charge": "−1", "above_valence_edge_in_hse06_ev": 4.67, "below_conduction_edge_in_hse06_ev": 1.08}, {"from_charge": "−1", "to_charge": "0", "above_valence_edge_in_hse06_ev": 2.24, "below_conduction_edge_in_hse06_ev": 3.52}], "u_by_charge_in_hse06_ev": {"+2": 0.48, "+1": 1.07, "0": 0.72}, "states_in_hse06": [{"charge": "+3", "unpaired_electrons": 0, "lowest_of_the_charges_tried_at_fermi_levels": "below 1.23 eV", "formation_energy_in_r2scan_ev": 4.55, "correction_included_in_hse06_ev": 0.53, "bonds_of_the_added_Re": "O at 1.87, O at 1.89, O at 1.93, O at 1.97, O at 1.98, O at 2.01, O at 2.10, O at 2.51 Å", "other_minima": [{"uncorrected_energy_over_this_in_hse06_ev": 0.82, "unpaired_electrons": 2, "carriers": "some trapped elsewhere in the film"}], "unpaired_electrons_tried_in_either_method": [0, 2], "starts": {"HSE06": 2, "r²SCAN": 10}, "largest_force_ev_per_angstrom": 0.031, "relaxed_positions_of_atoms_that_moved_over_0.15_angstrom": {"Hf9": [1.02, 11.0, 4.34], "O37": [9.99, 0.29, 3.71], "O44": [7.03, 2.01, 5.13], "O45": [9.49, 11.1, 6.05], "O49": [9.44, 6.92, 1.57], "O65": [9.09, 2.79, 3.97], "O68": [5.08, 10.11, 5.08], "O75": [7.84, 0.76, 3.05], "O84": [6.65, 6.64, 1.44], "O86": [7.46, 10.89, 5.05], "O88": [9.08, 2.22, 6.48], "O103": [8.2, 5.09, 3.14]}}, {"charge": "+2", "unpaired_electrons": 1, "carriers": "on or beside the defect", "lowest_of_the_charges_tried_at_fermi_levels": "above 1.23 eV and below 1.70 eV", "formation_energy_in_r2scan_ev": 5.27, "correction_included_in_hse06_ev": 0.18, "bonds_of_the_added_Re": "O at 1.96, O at 2.00, O at 2.01, O at 2.02, O at 2.02, O at 2.03, O at 2.06, O at 2.36 Å", "atoms_with_most_spin": [{"atom": "Re108", "spin": 0.73}], "unpaired_electrons_tried_in_either_method": [1], "starts": {"HSE06": 1, "r²SCAN": 8}, "largest_force_ev_per_angstrom": 0.037, "relaxed_positions_of_atoms_that_moved_over_0.15_angstrom": {"O37": [10.07, 0.24, 3.61], "O44": [7.05, 2.07, 5.12], "O45": [9.51, 11.06, 6.04], "O65": [9.12, 2.88, 3.93], "O68": [5.02, 10.11, 5.12], "O75": [7.87, 0.76, 3.09], "O88": [9.06, 2.21, 6.58], "O103": [8.17, 5.14, 3.01]}}, {"charge": "+1", "unpaired_electrons": 2, "carriers": "on or beside the defect", "lowest_of_the_charges_tried_at_fermi_levels": "above 1.70 eV and below 2.78 eV", "formation_energy_in_r2scan_ev": 6.4, "correction_included_in_hse06_ev": 0.0, "bonds_of_the_added_Re": "O at 1.99, O at 2.00, O at 2.01, O at 2.04, O at 2.04, O at 2.08, O at 2.11 Å", "atoms_with_most_spin": [{"atom": "Re108", "spin": 1.49}], "unpaired_electrons_tried_in_either_method": [0, 2], "starts": {"HSE06": 1, "r²SCAN": 10}, "largest_force_ev_per_angstrom": 0.021, "relaxed_positions_of_atoms_that_moved_over_0.15_angstrom": {"O45": [9.48, 11.06, 5.98], "O75": [7.77, 0.7, 3.02], "O95": [0.42, 1.55, 5.37], "Re108": [8.63, 1.12, 4.83]}}, {"charge": "0", "unpaired_electrons": 3, "carriers": "on or beside the defect", "lowest_of_the_charges_tried_at_fermi_levels": "above 2.78 eV and below 3.50 eV", "formation_energy_in_r2scan_ev": 8.55, "bonds_of_the_added_Re": "O at 2.00, O at 2.00, O at 2.00, O at 2.03, O at 2.05, O at 2.08 Å", "atoms_with_most_spin": [{"atom": "Re108", "spin": 2.22}, {"atom": "O86", "spin": 0.12, "from_the_added_atom_angstrom": 2.0, "bonds": "Re at 2.00, Hf at 2.08, Hf at 2.09 Å"}, {"atom": "O37", "spin": 0.11, "from_the_added_atom_angstrom": 2.0, "bonds": "Re at 2.03, Hf at 2.05, Hf at 2.09 Å"}, {"atom": "O44", "spin": 0.11, "from_the_added_atom_angstrom": 2.0, "bonds": "Re at 2.00, Hf at 2.02, Hf at 2.11 Å"}], "unpaired_electrons_tried_in_either_method": [1, 3], "starts": {"HSE06": 1, "r²SCAN": 11}, "largest_force_ev_per_angstrom": 0.025, "relaxed_positions_of_atoms_that_moved_over_0.15_angstrom": {"Hf3": [10.38, 9.22, 6.99], "Hf4": [8.83, 0.2, 9.61], "Hf8": [10.81, 1.09, 7.21], "Hf9": [0.58, 10.7, 4.22], "Hf12": [6.74, 10.28, 6.85], "Hf17": [10.12, 6.12, 8.31], "Hf25": [4.74, 10.07, 9.76], "Hf29": [8.03, 5.61, 0.63], "Hf34": [8.47, 3.35, 7.95], "O36": [4.24, 3.12, 4.93], "O37": [10.01, 0.47, 3.42], "O39": [5.85, 8.43, 10.26], "O40": [3.5, 9.06, 11.04], "O45": [8.91, 10.71, 7.2], "O47": [9.36, 4.16, 0.99], "O49": [9.49, 7.01, 1.6], "O50": [7.09, 10.28, 8.92], "O54": [0.04, 7.28, 6.67], "O56": [10.83, 10.76, 8.62], "O60": [5.61, 0.94, 7.14], "O62": [7.3, 8.37, 7.1], "O63": [10.26, 9.27, 4.92], "O68": [5.08, 10.15, 5.12], "O76": [10.0, 1.98, 8.9], "O78": [9.43, 4.35, 9.39], "O81": [9.58, 8.18, 8.52], "O83": [7.6, 1.75, 8.97], "O85": [0.8, 9.52, -0.14], "O86": [7.51, 10.91, 5.02], "O88": [9.18, 2.12, 6.39], "O91": [2.29, 1.88, 3.45], "O92": [3.17, 0.86, 5.9], "O93": [2.12, 11.38, 1.1], "O95": [0.46, 1.32, 5.3], "O97": [0.98, 10.51, 6.45], "O101": [10.87, 9.44, 2.32], "O104": [4.88, 9.7, 7.79], "O106": [8.68, 6.73, 10.2], "Re108": [8.57, 1.31, 4.57]}}, {"charge": "−1", "unpaired_electrons": 2, "carriers": "on or beside the defect", "lowest_of_the_charges_tried_at_fermi_levels": "above 3.50 eV", "formation_energy_in_r2scan_ev": 11.19, "correction_included_in_hse06_ev": 0.14, "bonds_of_the_added_Re": "O at 2.05, O at 2.06, O at 2.06, O at 2.08, O at 2.12, O at 2.14 Å", "atoms_with_most_spin": [{"atom": "Re108", "spin": 1.58}], "unpaired_electrons_tried_in_either_method": [0, 2, 4], "starts": {"HSE06": 1, "r²SCAN": 11}, "largest_force_ev_per_angstrom": 0.029, "relaxed_positions_of_atoms_that_moved_over_0.15_angstrom": {"Hf3": [10.4, 9.25, 6.9], "Hf4": [8.82, 0.19, 9.6], "Hf9": [0.69, 10.96, 4.23], "Hf12": [6.72, 10.28, 6.86], "Hf21": [10.31, 4.52, 2.88], "Hf25": [4.75, 10.06, 9.76], "Hf34": [8.43, 3.37, 7.98], "O37": [10.02, 0.44, 3.39], "O39": [5.86, 8.42, 10.26], "O40": [3.52, 9.05, 11.03], "O44": [6.78, 2.27, 5.24], "O45": [8.88, 10.7, 7.17], "O50": [7.05, 10.28, 8.92], "O56": [10.81, 10.78, 8.58], "O63": [10.36, 9.34, 4.82], "O65": [9.26, 3.16, 3.83], "O78": [9.4, 4.39, 9.42], "O80": [4.99, 5.26, 3.13], "O81": [9.49, 8.16, 8.37], "O83": [7.54, 1.69, 8.87], "O86": [7.4, 10.96, 5.04], "O88": [9.13, 2.2, 6.44], "O97": [0.95, 10.64, 6.4], "O106": [8.69, 6.79, 10.24], "Re108": [8.52, 1.39, 4.58]}}]}